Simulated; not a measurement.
{"material": "amorphous SiO₂/largely crystalline HfO₂ with an oxide layer of Tb", "family": "dipole layers between amorphous silica and largely crystalline hafnia", "design": {"dopant": "Tb", "codopant": null, "share": 50}, "added_cations_1e14_per_cm2": {"Tb": 7.26}, "method": "Learned potentials made this structure. NEP89 quenched the two films, and PET-MAD relaxed them, and then, with every mass set to 25 u, melted the middle of the stack at 5000 K, held it at 3200 K for 4.5 ps, cooled it to 1400 K in 9 ps and then to 100 K, and relaxed it. r²SCAN in our DFT code at 500 eV (PAW, Γ point, dipole correction) then relaxed it for up to 12 steps, towards 0.12 eV/Å. Atoms tagged 0 stayed where the potentials put them, and those tagged 2 moved as one body. The undoped stacks' and crystalline oxides' values were calculated beforehand in our DFT code, with the same PAW files. A threshold shift is the vacuum step of a blank, which is the same stack with a layer of HfO₂, less this stack's. The learned potential is poor for open 4f shells, so it melted Y in place of Tb, and only the DFT relaxation tells the two apart. There Tb is trivalent, with its 4f electrons held in the core, so their levels are left out of the gap.", "check_against_measurements": "This method missed its check: for six elements, differences between mean shifts were 0.32 V off, where 0.25 was allowed and predicting no change gives 0.44. That supports a large change's direction, and not its size. The other quantities are unchecked. No measured shift was compared for Tb.", "limits": "There is no silicon channel, gate metal or fixed charge, and the layer was put at the interface by hand. The potentials have no explicit long-range electrostatics. PET-MAD's energies favour large dipoles more than r²SCAN's do, so it probably exaggerates differences between layers. The slab's free faces can set its gap. The melt's height is fixed by an assumed volume for each oxide, which the added thickness mostly repeats.", "note": "This is one small glass. Its step scatters from glass to glass by 0.6 to 1.2 V, depending on the layer, so only the mean of many is a prediction. A state's shares are as our DFT code divides it among the atoms, and another division would give other shares.", "caution": "Some of these results are doubtful; see the notes after them.", "zero_of_the_shifts": "The blank only adds HfO₂ to HfO₂, which should shift nothing, yet its vacuum step lies 0.26 ± 0.05 V from that of the stack with no layer, for an unknown cause. So the zero of these shifts is unsure by about that much, and those from the blank were mostly more negative than the measured ones.", "threshold_shift_of_all_cells_V": {"mean": -0.387, "standard_error": 0.08, "cells": 128, "mean_from_the_stack_with_no_layer": -0.123}, "r2SCAN": {"vacuum_step_hafnia_less_silica_eV": -1.024, "slab_gap_eV": 4.23, "highest_filled_state_shares": {"O": 0.96, "Si": 0.0, "Hf": 0.04, "Tb": 0.0}, "lowest_empty_state_shares": {"O": 0.4, "Si": 0.0, "Hf": 0.58, "Tb": 0.02}, "threshold_shift_V": -0.079, "largest_force_left_eV_per_angstrom": 0.207, "dopants": {"Tb": {"effective_coordination_number": 5.18, "oxygen_bond_angstrom": 2.255, "share_of_its_oxygens_on_Si": 0.32, "share_of_its_oxygens_on_Hf": 0.65}}, "Si_O_Si_bridges": 44, "oxygens_on_one_Si": 8, "O_O_bonds": 0}, "structure_from_the_learned_potentials": {"cell_angstrom": [10.5, 10.5, 29.0], "elements": "O Si O Si O O Si Si O Si O Si O O O O Si O O O O Si Si O O O Si O O O O O Si O O O O Si O O O O Si O O Si Si Si O O O Si O O Si O O O O O O Si Si O O O O O Si Si Si Si O O O O O Hf O Hf O Hf O O O O Hf O O O Hf O O O Hf Hf O O O O O Hf O O O Hf O O O O O Hf Hf Hf Hf Hf Hf O O Hf O O O O Hf Hf O Hf O O Hf O Hf O O O O Hf Hf Hf O O O O O O O O Tb O O O Tb Tb O Tb O Tb O Tb O O Tb Tb", "tags": "11000111100000111010100001100110101010001001010000001100100111111111110012121112111122121221121111122122122212211212212221221212222211112212121111111111111111111111", "positions_angstrom": [[3.215, 1.289, 13.15], [6.839, 1.956, 12.625], [5.775, 4.204, 5.427], [0.482, 7.724, 6.071], [7.397, 4.171, 7.437], [2.793, 4.206, 9.956], [5.312, 1.436, 10.089], [2.936, 2.19, 11.861], [7.448, 3.256, 11.942], [7.151, 4.893, 5.99], [1.87, 5.605, 8.306], [2.647, 4.184, 8.316], [4.549, 8.046, 6.328], [10.038, 4.964, 7.302], [6.561, 2.252, 9.415], [7.119, 5.162, 10.229], [6.593, 6.532, 9.579], [0.224, 9.252, 5.526], [7.847, 7.527, 9.281], [6.677, 8.81, 7.441], [8.072, 1.015, 13.128], [1.114, 0.074, 5.979], [10.056, 5.0, 5.671], [2.691, 8.866, 8.232], [0.391, 0.531, 7.347], [1.098, 5.198, 11.863], [2.643, 4.947, 11.416], [0.072, 7.45, 7.646], [1.223, 1.496, 5.198], [10.244, 6.083, 9.845], [10.362, 0.242, 11.988], [8.544, 4.627, 5.166], [3.225, 9.834, 9.462], [0.797, 4.043, 5.19], [1.468, 2.09, 11.186], [3.434, 2.932, 5.482], [6.648, 9.695, 9.985], [5.918, 7.465, 6.96], [4.088, 4.281, 7.581], [10.306, 6.548, 5.188], [5.88, 8.986, 12.591], [8.363, 1.619, 7.532], [0.286, 5.98, 8.327], [9.111, 5.166, 12.077], [2.669, 10.062, 6.032], [7.515, 4.868, 11.81], [9.507, 0.617, 8.154], [7.537, 9.067, 8.787], [5.611, 6.534, 8.252], [2.092, 7.518, 6.019], [8.942, 9.605, 8.259], [4.738, 3.371, 6.384], [10.011, 10.394, 14.54], [9.979, 1.154, 9.616], [7.131, 2.637, 7.922], [1.788, 3.089, 7.444], [10.354, 7.464, 12.34], [5.706, 2.26, 7.155], [6.842, 6.506, 6.022], [6.627, 5.633, 12.856], [4.402, 0.452, 9.077], [9.683, 0.908, 13.311], [5.629, 8.876, 11.015], [5.776, 7.285, 10.762], [3.569, 6.139, 11.851], [4.049, 9.13, 10.683], [6.009, 0.997, 11.544], [1.81, 10.333, 10.087], [0.648, 0.797, 10.684], [10.31, 6.126, 11.477], [1.808, 2.898, 5.806], [3.081, 8.616, 6.666], [7.759, 7.876, 18.605], [1.969, 8.915, 23.83], [4.99, 2.196, 19.082], [5.469, 8.913, 23.826], [3.822, 4.9, 17.882], [0.396, 6.529, 19.729], [8.908, 5.457, 20.069], [3.72, 2.516, 23.392], [4.844, 5.345, 14.995], [8.493, 6.881, 16.781], [2.257, 0.456, 16.269], [7.322, 0.088, 18.11], [3.722, 3.985, 22.001], [7.221, 3.984, 22.01], [6.791, 1.262, 19.657], [1.978, 6.472, 23.774], [2.027, 10.219, 20.219], [0.219, 3.988, 22.013], [7.218, 2.511, 23.396], [1.474, 7.847, 15.772], [3.969, 7.341, 16.767], [8.968, 6.471, 23.781], [3.704, 3.882, 19.581], [0.638, 1.275, 19.698], [5.787, 2.206, 13.809], [5.445, 4.96, 20.18], [2.028, 4.95, 20.175], [1.973, 3.664, 23.822], [7.223, 1.259, 21.81], [6.917, 6.351, 19.711], [3.727, 6.513, 21.815], [0.211, 1.262, 21.815], [4.926, 10.247, 16.038], [5.472, 5.102, 22.298], [0.217, 9.234, 22.016], [7.222, 6.512, 21.819], [5.251, 7.532, 19.285], [3.718, 9.233, 22.009], [8.967, 3.663, 23.83], [9.113, 3.97, 18.337], [3.731, 1.251, 17.656], [3.72, 7.764, 23.402], [3.51, 8.664, 19.825], [0.219, 7.767, 23.409], [8.969, 5.104, 22.305], [3.738, 9.648, 18.125], [5.47, 1.22, 23.762], [7.219, 7.764, 23.406], [3.718, 1.258, 21.81], [9.022, 0.285, 20.169], [7.221, 9.231, 22.011], [5.47, 6.469, 23.775], [3.085, 9.054, 16.025], [0.218, 2.516, 23.4], [9.736, 3.375, 16.456], [5.47, 10.347, 22.292], [0.221, 6.514, 21.824], [8.967, 8.915, 23.834], [1.968, 10.351, 22.298], [5.466, 3.661, 23.822], [5.304, 5.865, 16.797], [2.163, 7.384, 19.09], [10.476, 0.471, 17.978], [7.686, 2.836, 18.925], [1.967, 1.224, 23.766], [8.967, 10.351, 22.299], [9.1, 9.542, 18.518], [1.972, 5.104, 22.3], [5.449, 10.206, 20.196], [8.965, 1.22, 23.773], [10.149, 8.271, 19.573], [2.391, 2.229, 18.839], [10.333, 2.288, 13.862], [10.441, 3.062, 19.371], [4.197, 2.539, 16.353], [3.69, 8.724, 14.189], [10.343, 4.395, 14.483], [9.382, 6.299, 15.086], [6.608, 7.358, 16.169], [7.223, 5.406, 17.818], [4.897, 0.044, 13.859], [3.872, 3.458, 14.563], [10.296, 5.89, 17.835], [5.914, 9.006, 17.654], [9.269, 8.67, 16.583], [4.965, 6.918, 13.251], [4.076, 2.239, 10.725], [10.329, 8.202, 14.422], [1.824, 4.552, 15.28], [3.001, 3.712, 12.47], [2.01, 6.029, 16.926], [0.305, 1.377, 16.043]]}, "structure_after_r2SCAN": {"cell_angstrom": [10.5, 10.5, 29.0], "elements": "O Si O Si O O Si Si O Si O Si O O O O Si O O O O Si Si O O O Si O O O O O Si O O O O Si O O O O Si O O Si Si Si O O O Si O O Si O O O O O O Si Si O O O O O Si Si Si Si O O O O O Hf O Hf O Hf O O O O Hf O O O Hf O O O Hf Hf O O O O O Hf O O O Hf O O O O O Hf Hf Hf Hf Hf Hf O O Hf O O O O Hf Hf O Hf O O Hf O Hf O O O O Hf Hf Hf O O O O O O O O Tb O O O Tb Tb O Tb O Tb O Tb O O Tb Tb", "tags": "11000111100000111010100001100110101010001001010000001100100111111111110012121112111122121221121111122122122212211212212221221212222211112212121111111111111111111111", "positions_angstrom": [[3.142, 1.202, 13.012], [6.744, 1.686, 12.549], [5.775, 4.204, 5.427], [0.482, 7.724, 6.071], [7.397, 4.171, 7.437], [2.777, 4.156, 9.93], [5.263, 1.382, 9.969], [2.88, 2.111, 11.722], [7.096, 3.15, 11.992], [7.151, 4.893, 5.99], [1.87, 5.605, 8.306], [2.647, 4.184, 8.316], [4.549, 8.046, 6.328], [10.038, 4.964, 7.302], [6.55, 2.233, 9.402], [7.056, 5.122, 10.226], [6.579, 6.535, 9.603], [0.224, 9.252, 5.526], [7.84, 7.502, 9.255], [6.677, 8.81, 7.441], [8.117, 0.816, 12.662], [1.114, 0.074, 5.979], [10.056, 5.0, 5.671], [2.691, 8.866, 8.232], [0.391, 0.531, 7.347], [1.114, 5.102, 11.836], [2.657, 4.885, 11.385], [0.072, 7.45, 7.646], [1.223, 1.496, 5.198], [10.185, 5.928, 9.805], [10.468, -0.105, 11.833], [8.544, 4.627, 5.166], [3.291, 9.823, 9.416], [0.797, 4.043, 5.19], [1.342, 2.072, 11.209], [3.434, 2.932, 5.482], [6.702, 9.656, 10.029], [5.918, 7.465, 6.96], [4.088, 4.281, 7.581], [10.306, 6.548, 5.188], [5.808, 8.966, 12.687], [8.363, 1.619, 7.532], [0.286, 5.98, 8.327], [9.126, 4.679, 11.92], [2.669, 10.062, 6.032], [7.468, 4.702, 11.777], [9.507, 0.617, 8.154], [7.537, 9.067, 8.787], [5.611, 6.534, 8.252], [2.092, 7.518, 6.019], [8.942, 9.605, 8.259], [4.738, 3.371, 6.384], [9.657, 9.88, 14.329], [9.967, 1.142, 9.614], [7.131, 2.637, 7.922], [1.788, 3.089, 7.444], [10.013, 7.153, 12.257], [5.706, 2.26, 7.155], [6.842, 6.506, 6.022], [6.831, 5.658, 12.85], [4.493, 0.351, 8.91], [9.62, 0.455, 13.1], [5.644, 8.909, 11.093], [5.801, 7.305, 10.806], [3.593, 6.076, 11.772], [4.079, 9.161, 10.673], [5.819, 0.894, 11.434], [1.904, 10.429, 9.986], [0.659, 0.727, 10.629], [10.219, 5.827, 11.422], [1.808, 2.898, 5.806], [3.081, 8.616, 6.666], [7.473, 7.131, 18.51], [1.664, 8.087, 23.636], [4.73, 1.434, 18.823], [5.164, 8.085, 23.632], [3.558, 4.075, 17.561], [0.054, 5.732, 19.566], [8.605, 4.654, 19.887], [3.415, 1.688, 23.199], [4.696, 4.815, 14.779], [8.198, 6.198, 16.643], [1.958, -0.274, 16.072], [7.097, -0.637, 17.936], [3.417, 3.157, 21.808], [6.917, 3.156, 21.817], [6.561, 0.497, 19.483], [1.673, 5.644, 23.581], [1.706, 9.409, 20.046], [-0.086, 3.16, 21.82], [6.914, 1.683, 23.203], [1.202, 7.179, 15.591], [3.653, 6.639, 16.621], [8.664, 5.643, 23.588], [3.423, 3.124, 19.332], [0.414, 0.548, 19.509], [5.89, 1.717, 13.891], [5.145, 4.148, 19.977], [1.746, 4.144, 19.951], [1.668, 2.836, 23.628], [6.918, 0.431, 21.617], [6.604, 5.567, 19.537], [3.423, 5.685, 21.622], [-0.093, 0.434, 21.622], [4.685, 9.601, 16.141], [5.167, 4.274, 22.105], [-0.088, 8.406, 21.823], [6.917, 5.684, 21.626], [4.923, 6.708, 19.134], [3.413, 8.405, 21.816], [8.662, 2.834, 23.636], [8.788, 3.242, 18.139], [3.533, 0.475, 17.431], [3.416, 6.936, 23.209], [3.153, 7.878, 19.653], [-0.086, 6.939, 23.216], [8.664, 4.275, 22.112], [3.334, 8.892, 17.993], [5.166, 0.391, 23.568], [6.915, 6.936, 23.213], [3.413, 0.43, 21.617], [8.682, -0.475, 20.01], [6.917, 8.403, 21.818], [5.166, 5.641, 23.582], [2.797, 8.367, 15.875], [-0.087, 1.687, 23.206], [9.392, 2.712, 16.247], [5.166, 9.519, 22.099], [-0.083, 5.686, 21.631], [8.662, 8.087, 23.64], [1.663, 9.523, 22.105], [5.162, 2.833, 23.629], [5.044, 5.23, 16.612], [1.835, 6.585, 18.925], [10.239, -0.308, 17.844], [7.379, 2.106, 18.762], [1.663, 0.395, 23.573], [8.663, 9.523, 22.106], [8.841, 8.801, 18.388], [1.668, 4.276, 22.106], [5.194, 9.407, 19.952], [8.661, 0.392, 23.58], [9.864, 7.484, 19.422], [2.129, 1.452, 18.64], [10.351, 1.722, 13.789], [10.15, 2.295, 19.091], [3.922, 1.552, 15.885], [3.554, 8.318, 14.106], [10.026, 3.805, 14.357], [9.071, 5.703, 14.946], [6.319, 6.748, 16.05], [6.929, 4.69, 17.616], [4.616, -0.116, 14.084], [3.448, 3.06, 14.532], [9.958, 5.167, 17.657], [5.623, 8.299, 17.665], [8.963, 8.001, 16.449], [5.004, 6.737, 13.231], [3.917, 2.094, 10.496], [9.979, 7.668, 14.356], [1.508, 3.946, 15.179], [3.075, 3.614, 12.361], [1.711, 5.403, 16.834], [0.023, 0.737, 15.928]]}, "notes_on_the_results": {"known_limit": "Where our DFT code holds a lanthanide's 4f shell in the core, it uses pslibrary's PAW files with an added f projector. That projector was set by agreement with VASP, so a repeat in VASP isn't wholly independent. "}, "run_times": ["melt and quench of 2 cells with the learned potential PET-MAD, 64 runs (164 atoms): 2,140 to 5,360 s each on 4 vCPUs (AMD EPYC, Intel Xeon).", "r²SCAN relaxation in our DFT code, 128 runs (164 atoms): 125 to 1,209 s each on 16 vCPUs (AMD EPYC, Intel Xeon).", "HSE06 single point in our DFT code, 4 runs (164 atoms): 485 to 1,834 s each on 16 vCPUs (AMD EPYC, Intel Xeon)."]}